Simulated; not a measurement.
{"formula": "Y4CuTeSe2", "space_group": "P2/m", "property": "electric field gradients and quadrupole couplings", "method": {"name": "r²SCAN+rVV10", "program": "dft", "known_error": "In our tests on 74 crystals, 83 quadrupole couplings of various elements lay typically 10% from the measured ones, and within 25% four times in five, though small ones can be far off."}, "notes": ["The gradients are for atoms at rest. Vzz is the tensor's principal value of largest size. A coupling is the size of eQVzz/h, for the isotope's tabulated quadrupole moment Q (Stone, IAEA, INDC(NDS)-0833, 2021). A site's number counts its element's sites in the structure's order.", "Spin–orbit coupling is left out, which can move the gradients at and beside Te. In our tests it moved some heavy elements' by next to nothing, and Bi's in Bi₂Se₃ by over half."], "caution": "Some of these results are doubtful; see the notes after them.", "values": {"sites": {"Y1": {"Vzz_1e21_V_per_m2": -2.13, "asymmetry": 0.56}, "Y2": {"Vzz_1e21_V_per_m2": -0.8, "asymmetry": 0.23}, "Cu": {"Vzz_1e21_V_per_m2": -4.02, "asymmetry": 0.79, "Vzz_axis": "along c", "isotope": "63Cu", "quadrupole_coupling_size_MHz": 21.4, "highest_NQR_line_MHz": 11.7}, "Te": {"Vzz_1e21_V_per_m2": 3.86, "asymmetry": 0.08}, "Se1": {"Vzz_1e21_V_per_m2": -2.24, "asymmetry": 0.65}, "Se2": {"Vzz_1e21_V_per_m2": 3.15, "asymmetry": 0.27}}}, "structure": {"cell": {"a": 7.211, "b": 4.027, "c": 7.254, "beta": 108.19}, "sites": [["Y", "2m", 0.2293, 0, 0.7429], ["Y", "2n", 0.2303, 0.5, 0.2425], ["Cu", "1a", 0, 0, 0], ["Te", "1e", 0.5, 0.5, 0], ["Se", "1f", 0, 0.5, 0.5], ["Se", "1g", 0.5, 0, 0.5]], "relaxed_in": "r²SCAN+rVV10", "starting_structure": "a calculated one from the Alexandria database"}, "ground_state": {"method": "r²SCAN+rVV10", "program": "dft", "energy_above_hull_meV_per_atom": 67, "magnetic_order": "none"}, "notes_on_the_results": {"notes": ["By Löwdin's projections, Cu's d orbitals hold 9.68 electrons, and dxy + dx²−y² − (dxz + dyz)/2 − dz² is +0.01, with z along the axis of Vzz. These counts move charge from anions to cations, so they compare only between sites with like neighbours, and to about 0.03 electron. A positive imbalance makes Vzz more positive, but uneven p orbitals, which aren't counted, often outweigh it.", "At Y1, Y2, Te, Se1 and Se2, a coarser mesh of k-points may change the gradient by up to a quarter, or by 0.04 × 10²¹ V/m² where it is small."]}, "run_times": {"this_property": ["r²SCAN+rVV10 single point with electric field gradients, 2 runs (8 atoms): 25 s (972 k-points) and 46 s (1,920 k-points) on 16 vCPUs (AMD EPYC).", "r²SCAN+rVV10 single point (8 atoms, 420 k-points): 21 s on 16 vCPUs (AMD EPYC).", "Together these used 25 vCPU-minutes."]}}